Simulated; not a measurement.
{"formula": "BaLa5Zn4", "space_group": "P4/mmm", "property": "orbital make-up of the electronic states", "method": {"name": "r²SCAN, with Löwdin's projections of the states", "program": "our DFT code", "known_error": "In our tests on 61 crystals, our DFT code and VASP agreed within 0.05 eV on a centre and 1 point on a share nine times in ten, but another choice of orbitals often changes a share by 10 to 60% of itself, and typically moves a centre by 0.1 eV, or by 0.3 for an early metal's d and 0.7 for a metal's p."}, "notes": ["Our DFT code projects the states on free atoms' orbitals, made orthogonal by Löwdin's method, and our own script averages over energy, so counts and shares are approximate.", "A shell's centre is the mean energy of the middle 80% of its filled states, over all its element's atoms, and its marks are the means around their 10% and 90% points. Its count includes its share of the bonds, so a formally empty shell has one too.", "In our tests against measurement (in arXiv:1505.05245 and arXiv:2007.11150), r²SCAN put the d states of Zn and Cd 1.6 to 3.2 eV too high.", "Energies are from the Fermi level, and states are counted down to −12 eV, or −17 for Ba 5p, La 5d and Zn 3d. A shell may have gaps between its marks, so its centre is a mean and needn't be a level. Weight in a distant band can pull a mark far out, and the centre too.", "Densities of states are of both spins, and are converged to about 5%, except beside narrow peaks and in dips. Those at the Fermi level are averaged over about 0.1 eV, so beside a steep edge they take in its tail.", "The rest of the states lies in shells that aren't named, such as most elements' outer s, or in no orbital, as between the atoms. Most metals' empty p shells aren't projected on, so their neighbours' counts and shares take in part of that weight.", "The empty d shell of Ba is projected on for the shares, and not for the counts.", "The d shells of Ba and La are wide enough to take in part of the neighbours' states, so their weight in the filled states and at the Fermi level can be too high.", "The f shell of La is empty in the free atom, so its count is mixed in from other states, and its weight in the filled states and at the Fermi level depends much on the projection.", "These states are calculated without spin–orbit coupling, which would split Ba 5p."], "caution": "The crystal's structure or ground state is in some doubt; see the notes after the results.", "structure": {"cell": {"a": 3.81, "c": 21.323}, "sites": [["Ba", "1a", 0, 0, 0], ["La", "1d", 0.5, 0.5, 0.5], ["La", "2h", 0.5, 0.5, 0.1619], ["La", "2h", 0.5, 0.5, 0.3264], ["Zn", "2g", 0, 0, 0.2403], ["Zn", "2g", 0, 0, 0.4128]], "relaxed_in": "r²SCAN", "starting_structure": "a calculated one from the Alexandria database"}, "values": {"filled_shells": {"Ba 5p": {"electrons_per_atom": 6.0, "centre_eV": -14.39, "lower_mark_eV": -14.8, "upper_mark_eV": -14.0}, "La 5d": {"electrons_per_atom": 2.6, "centre_eV": -1.38, "lower_mark_eV": -4.2, "upper_mark_eV": -0.2}, "La 4f": {"electrons_per_atom": 0.1, "centre_eV": -0.88, "lower_mark_eV": -3.7, "upper_mark_eV": -0.1}, "Zn 3d": {"electrons_per_atom": 9.9, "centre_eV": -7.15, "lower_mark_eV": -7.2, "upper_mark_eV": -7.1}}, "states_at_the_fermi_level_per_eV_per_atom": 0.95, "mean_states_per_eV_per_atom_in_ranges_from_the_fermi_level": {"−1.5 to 0 eV": 0.93, "−0.3 to 0 eV": 0.98, "0 to 0.3 eV": 1.05, "0 to 1.5 eV": 1.31}, "shares_at_the_fermi_level_percent": {"La 5d": 67, "Ba 5d": 9, "La 4f": 6, "Zn 3d": 1, "the rest": 17}, "states_at_the_fermi_level_per_eV_per_atom_of_its_element": {"Ba 5d": 0.82, "La 5d": 1.27, "La 4f": 0.12, "Zn 3d": 0.016}}, "ground_state": {"method": "r²SCAN", "program": "our DFT code", "energy_above_hull_meV_per_atom": 39, "magnetic_order": "ferromagnetic", "kind_of_order_is_decided_in_this_method": false}, "notes_on_the_results": {"notes": ["Within 1.5 eV of the Fermi level the density of states, per eV and atom and averaged over about 0.1 eV, is highest (2.00) at +1.35 eV. Within 1.5 eV of the Fermi level it is lowest (0.71) at the lower end of that range.", "The remaining notes are on the crystal's structure and ground state.", "The magnetic order is undecided, since the lowest states are too close to rank with confidence. DFT often gives a metal weak moments that the real one lacks, so this one's may not be real."]}, "run_times": {"this_property": ["Our DFT code, r²SCAN single point with density of states, 6 runs (10 atoms, 1,156-point k-mesh for the density of states, spin-polarised): from 1.7 min to 6.8 min (both of those: 588 k-points) on 16 vCPUs, summing to 24 min.", "Of these, the runs added for the analysis of the shells (methods run: r²SCAN) used 3.3 vCPU-hours.", "Of these, the runs added for the analysis of the Fermi level (methods run: r²SCAN) used 3.2 vCPU-hours.", "A calculation may also rest on runs that weren't added for it."]}}